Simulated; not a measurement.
{"formula": "Ca2(BO3)Cl", "space_group": "P2_1/c", "property": "phonon spectrum", "method": {"name": "harmonic phonons by finite displacements in r²SCAN", "program": "The DFT code for the forces and phonopy 4.13 for the interpolation, with our own scripts for the force constants and sums", "known_error": "In our tests of r²SCAN on insulators without moments, the highest optical frequency at Γ, without any longitudinal shift, was typically 1.3% from the measured one (91 crystals) and the entropy at 298 K 1.2% (62), with nine in ten within about 6 and 4%, but one soft polar mode was 30% too low."}, "notes": ["The force constants are from frozen waves at 8 distinct wavevectors, on a superlattice that is at least 7 Å across.", "The LO–TO splitting is from Born charges and ε∞ found by perturbation theory with r²SCAN.", "The optical frequencies at Γ are without the shift of the longitudinal modes.", "On a superlattice under 10 Å across the displacements may be off by 5% or more, since it has few of the long waves on which they rest.", "The sums over the modes are given whether or not the crystal survives to each temperature, and leave out anharmonicity and thermal expansion.", "An instability between the calculated wavevectors could be missed, as could a weak one to a uniform strain.", "The Debye temperature is that of a Debye spectrum with the same mean frequency, and can lie far from the usual one, which rests on the sound waves.", "The dispersion's lines are in the reciprocal axes of the conventional cell, and run from Γ up to the wave that doubles the primitive cell. A point with * is interpolated, which is least sure for the lowest branches, and can make a real mode imaginary. At ζ = 0 the longitudinal modes have their shift for that direction. On a superlattice under 10 Å across, a low mode with * can be off by half or more, as one was in our test of HfVGe.", "Wavevectors q are in the reciprocal axes of the conventional cell.", "The remaining notes are on the crystal's structure and ground state.", "The gap in r²SCAN is typically 20 to 30% too narrow, by our tests."], "values": {"has_imaginary_modes": false, "highest_frequency_cm-1": 1354, "optical_frequencies_at_gamma_cm-1": [60, 90, 93, 108, 112, 113, 117, 124, 124, 131, 139, 140, 143, 144, 144, 154, 155, 156, 164, 180, 183, 183, 193, 207, 213, 214, 216, 216, 222, 228, 242, 243, 243, 249, 260, 262, 268, 270, 272, 279, 285, 286, 301, 303, 308, 308, 314, 316, 327, 328, 333, 350, 352, 358, 364, 364, 369, 568, 569, 575, 578, 628, 631, 634, 638, 750, 752, 753, 760, 930, 931, 932, 932, 1200, 1221, 1234, 1240, 1267, 1269, 1345, 1347], "highest_longitudinal_frequency_at_gamma_cm-1": 1354, "frequencies_at_zone_boundary_cm-1": {"q = (0, 0, 1/2)": [39, 39, 52, 52, 84, 84, 109, 109, 115, 115, 125, 125, 132, 132, 139, 139, 143, 143, 146, 146, 164, 164, 184, 184, 195, 195, 199, 199, 217, 217, 233, 233, 234, 234, 245, 245, 251, 251, 266, 266, 276, 276, 282, 282, 293, 293, 306, 306, 313, 313, 330, 330, 338, 338, 354, 354, 365, 365, 387, 387, 568, 568, 577, 577, 629, 629, 637, 637, 752, 752, 760, 760, 931, 931, 932, 932, 1226, 1226, 1247, 1247, 1268, 1268, 1346, 1346], "q = (0, 1/2, 0)": [65, 65, 77, 77, 90, 90, 108, 108, 113, 113, 121, 121, 129, 129, 135, 135, 159, 159, 164, 164, 171, 171, 176, 176, 178, 178, 196, 196, 216, 216, 232, 232, 236, 236, 240, 240, 244, 244, 255, 255, 263, 263, 275, 275, 294, 294, 300, 300, 320, 320, 330, 330, 346, 346, 352, 352, 373, 373, 402, 402, 570, 570, 572, 572, 632, 632, 636, 636, 750, 750, 756, 756, 931, 931, 932, 932, 1207, 1207, 1226, 1226, 1325, 1325, 1352, 1352], "q = (0, 1/2, 1/2)": [76, 76, 78, 78, 78, 78, 92, 92, 116, 116, 121, 121, 140, 140, 143, 143, 157, 157, 159, 159, 171, 171, 172, 172, 185, 185, 192, 192, 223, 223, 225, 225, 235, 235, 238, 238, 245, 245, 256, 256, 268, 268, 276, 276, 289, 289, 299, 299, 323, 323, 328, 328, 344, 344, 349, 349, 380, 380, 399, 399, 570, 570, 572, 572, 633, 633, 636, 636, 753, 753, 754, 754, 931, 931, 932, 932, 1209, 1209, 1225, 1225, 1329, 1329, 1343, 1343], "q = (1/2, 1/2, 0)": [103, 103, 116, 116, 122, 122, 130, 130, 140, 140, 142, 142, 155, 155, 159, 159, 164, 164, 166, 166, 184, 184, 190, 190, 196, 196, 201, 201, 218, 218, 227, 227, 232, 232, 242, 242, 253, 253, 260, 260, 273, 273, 283, 283, 287, 287, 292, 292, 306, 306, 311, 311, 312, 312, 324, 324, 364, 364, 378, 378, 569, 569, 572, 572, 634, 634, 637, 637, 758, 758, 761, 761, 930, 930, 932, 932, 1221, 1221, 1244, 1244, 1283, 1283, 1286, 1286], "q = (1/2, 0, 0)": [106, 113, 115, 115, 121, 127, 131, 134, 134, 136, 136, 144, 144, 149, 158, 160, 161, 172, 174, 174, 179, 180, 182, 183, 188, 197, 202, 205, 211, 213, 216, 222, 225, 237, 237, 239, 253, 254, 257, 260, 263, 283, 283, 284, 285, 292, 299, 299, 308, 308, 315, 316, 322, 323, 324, 330, 351, 369, 378, 382, 568, 570, 572, 573, 627, 630, 640, 644, 756, 760, 761, 761, 928, 929, 933, 936, 1219, 1225, 1236, 1254, 1277, 1279, 1285, 1286], "q = (1/2, 0, 1/2)": [107, 107, 120, 120, 122, 122, 131, 131, 137, 137, 141, 141, 145, 145, 157, 157, 168, 168, 172, 172, 177, 177, 182, 182, 192, 192, 203, 203, 213, 213, 220, 220, 237, 237, 242, 242, 256, 256, 260, 260, 270, 270, 272, 272, 290, 290, 295, 295, 307, 307, 318, 318, 320, 320, 332, 332, 362, 362, 380, 380, 569, 569, 573, 573, 628, 628, 642, 642, 758, 758, 761, 761, 928, 928, 935, 935, 1221, 1221, 1247, 1247, 1278, 1278, 1286, 1286], "q = (1/2, 1/2, 1/2)": [108, 108, 109, 109, 129, 129, 131, 131, 138, 138, 140, 140, 146, 146, 159, 159, 168, 168, 172, 172, 181, 181, 188, 188, 196, 196, 204, 204, 220, 220, 228, 228, 235, 235, 242, 242, 253, 253, 255, 255, 271, 271, 277, 277, 290, 290, 292, 292, 306, 306, 308, 308, 316, 316, 326, 326, 371, 371, 373, 373, 569, 569, 572, 572, 634, 634, 637, 637, 758, 758, 760, 760, 930, 930, 932, 932, 1221, 1221, 1244, 1244, 1283, 1283, 1286, 1286]}, "dispersion_cm-1": {"(ζ, 0, 0)": {"ζ = 0": [0, 0, 0, 60, 90, 93, 108, 112, 113, 117, 124, 124, 139, 140, 143, 144, 144, 144, 154, 155, 156, 164, 180, 183, 183, 193, 207, 213, 214, 216, 218, 222, 228, 242, 243, 244, 249, 260, 262, 270, 272, 279, 283, 285, 300, 302, 303, 308, 308, 314, 323, 327, 328, 346, 352, 358, 364, 364, 369, 413, 568, 569, 576, 578, 628, 631, 634, 638, 752, 753, 760, 768, 930, 931, 932, 932, 1221, 1222, 1234, 1240, 1267, 1269, 1345, 1347], "ζ = 1/4*": [68, 69, 89, 98, 99, 113, 119, 119, 126, 127, 134, 134, 141, 144, 148, 150, 154, 160, 166, 172, 178, 181, 184, 189, 193, 196, 206, 211, 214, 217, 220, 225, 235, 239, 242, 242, 246, 249, 258, 261, 265, 266, 271, 279, 290, 294, 297, 304, 308, 311, 315, 317, 324, 336, 338, 345, 365, 371, 375, 398, 568, 569, 573, 578, 627, 631, 637, 641, 754, 757, 763, 765, 929, 932, 932, 934, 1215, 1223, 1230, 1258, 1268, 1268, 1319, 1320], "ζ = 1/2": [106, 113, 115, 115, 121, 127, 131, 134, 134, 136, 136, 144, 144, 149, 158, 160, 161, 172, 174, 174, 179, 180, 182, 183, 188, 197, 202, 205, 211, 213, 216, 222, 225, 237, 237, 239, 253, 254, 257, 260, 263, 283, 283, 284, 285, 292, 299, 299, 308, 308, 315, 316, 322, 323, 324, 330, 351, 369, 378, 382, 568, 570, 572, 573, 627, 630, 640, 644, 756, 760, 761, 761, 928, 929, 933, 936, 1219, 1225, 1236, 1254, 1277, 1279, 1285, 1286]}, "(0, ζ, 0)": {"ζ = 0": [0, 0, 0, 60, 90, 93, 108, 113, 113, 117, 124, 124, 131, 139, 140, 143, 144, 144, 154, 155, 156, 164, 183, 183, 189, 193, 207, 213, 214, 216, 216, 222, 232, 242, 243, 243, 249, 260, 262, 268, 270, 274, 279, 285, 286, 301, 308, 308, 314, 316, 327, 328, 333, 347, 350, 358, 359, 364, 364, 425, 568, 569, 575, 578, 628, 633, 634, 638, 750, 752, 753, 760, 930, 931, 932, 932, 1200, 1221, 1234, 1240, 1269, 1345, 1347, 1354], "ζ = 1/4*": [33, 41, 66, 69, 92, 98, 99, 109, 114, 114, 119, 124, 126, 126, 138, 146, 148, 155, 157, 162, 166, 168, 179, 181, 186, 187, 204, 207, 213, 214, 217, 228, 235, 239, 243, 244, 248, 252, 254, 263, 269, 272, 272, 278, 289, 298, 301, 305, 317, 324, 329, 330, 342, 343, 347, 358, 367, 369, 378, 419, 569, 569, 574, 575, 630, 633, 634, 637, 750, 751, 754, 758, 930, 931, 932, 932, 1202, 1219, 1226, 1230, 1295, 1341, 1349, 1353], "ζ = 1/2": [65, 65, 77, 77, 90, 90, 108, 108, 113, 113, 121, 121, 129, 129, 135, 135, 159, 159, 164, 164, 171, 171, 176, 176, 178, 178, 196, 196, 216, 216, 232, 232, 236, 236, 240, 240, 244, 244, 255, 255, 263, 263, 275, 275, 294, 294, 300, 300, 320, 320, 330, 330, 346, 346, 352, 352, 373, 373, 402, 402, 570, 570, 572, 572, 632, 632, 636, 636, 750, 750, 756, 756, 931, 931, 932, 932, 1207, 1207, 1226, 1226, 1325, 1325, 1352, 1352]}, "(0, 0, ζ)": {"ζ = 0": [0, 0, 0, 60, 90, 93, 108, 112, 113, 117, 124, 124, 132, 139, 140, 144, 144, 150, 154, 155, 156, 164, 180, 183, 184, 196, 207, 213, 214, 216, 218, 222, 228, 242, 243, 246, 249, 260, 262, 268, 270, 272, 279, 285, 292, 303, 308, 308, 314, 315, 327, 328, 331, 350, 352, 358, 364, 364, 369, 397, 568, 569, 577, 578, 628, 631, 634, 638, 752, 753, 760, 760, 930, 931, 932, 932, 1221, 1234, 1240, 1250, 1267, 1269, 1345, 1347], "ζ = 1/4*": [20, 27, 44, 54, 74, 103, 106, 112, 115, 116, 120, 125, 133, 137, 138, 143, 144, 144, 146, 152, 160, 165, 183, 184, 190, 194, 203, 204, 215, 220, 225, 226, 232, 240, 243, 246, 249, 256, 263, 268, 274, 275, 279, 283, 293, 300, 306, 308, 313, 315, 328, 329, 333, 346, 351, 358, 363, 365, 377, 395, 568, 569, 577, 578, 628, 630, 635, 638, 752, 753, 760, 760, 930, 931, 932, 932, 1222, 1230, 1243, 1249, 1267, 1269, 1345, 1346], "ζ = 1/2": [39, 39, 52, 52, 84, 84, 109, 109, 115, 115, 125, 125, 132, 132, 139, 139, 143, 143, 146, 146, 164, 164, 184, 184, 195, 195, 199, 199, 217, 217, 233, 233, 234, 234, 245, 245, 251, 251, 266, 266, 276, 276, 282, 282, 293, 293, 306, 306, 313, 313, 330, 330, 338, 338, 354, 354, 365, 365, 387, 387, 568, 568, 577, 577, 629, 629, 637, 637, 752, 752, 760, 760, 931, 931, 932, 932, 1226, 1226, 1247, 1247, 1268, 1268, 1346, 1346]}}, "density_of_states": {"bin_width_cm-1": 100, "percent_of_modes": [4, 27, 25, 15, 0, 5, 5, 5, 0, 5, 0, 0, 7, 2]}, "mean_frequency_cm-1": 417, "mean_frequency_by_element_cm-1": {"Ca": 220, "B": 896, "O": 475, "Cl": 155}, "debye_temperature_of_the_mean_frequency_K": 799, "widest_gap_cm-1": 264, "branch_groups": [{"branches": 60, "range_cm-1": [0, 425], "kinetic_energy_percent": {"Ca": 40, "O": 36, "Cl": 20}}, {"branches": 4, "range_cm-1": [567, 579], "kinetic_energy_percent": {"O": 91}}, {"branches": 4, "range_cm-1": [627, 644], "kinetic_energy_percent": {"O": 91}}, {"branches": 4, "range_cm-1": [750, 776], "kinetic_energy_percent": {"B": 76, "O": 24}}, {"branches": 4, "range_cm-1": [928, 936], "kinetic_energy_percent": {"O": 100}}, {"branches": 8, "range_cm-1": [1200, 1354], "kinetic_energy_percent": {"B": 74, "O": 26}}], "zero_point_energy_meV_per_atom": 77.5, "vibrational_free_energy_meV_per_atom": {"50 K": 77, "100 K": 76, "200 K": 66, "298 K": 49, "600 K": -37, "1000 K": -205}, "vibrational_entropy_J_per_K_mol_atoms": {"50 K": 1.1, "100 K": 4.9, "200 K": 13.2, "298 K": 19.9, "600 K": 34.1, "1000 K": 45.9}, "isochoric_heat_capacity_J_per_K_mol_atoms": {"50 K": 2.8, "100 K": 8.7, "200 K": 15.1, "298 K": 18.2, "600 K": 22.2, "1000 K": 23.8}, "isochoric_specific_heat_at_298_K_J_per_g_K": 0.73, "mean_on_site_force_constant_N_per_m": {"Ca": 132, "B": 616, "O": 304, "Cl": 55}, "rms_displacement_along_one_axis_at_298_K_Å": {"Ca": 0.087, "B": 0.083, "O": 0.094, "Cl": 0.11}, "rms_displacement_along_one_axis_at_0_K_Å": {"Ca": 0.048, "B": 0.054, "O": 0.059, "Cl": 0.058}, "rms_displacement_by_axis_at_298_K_Å": {"Ca": {"a": 0.089, "b": 0.086, "c": 0.085}, "B": {"a": 0.09, "b": 0.077, "c": 0.082}, "O": {"a": 0.101, "b": 0.085, "c": 0.093}, "Cl": {"a": 0.117, "b": 0.101, "c": 0.112}}}, "structure": {"cell": {"a": 3.937, "b": 8.69, "c": 12.383, "beta": 100.43}, "sites": [["Ca", "4e", 0.1703, 0.1205, 0.1169], ["Ca", "4e", 0.2049, 0.6179, 0.1389], ["B", "4e", 0.2095, 0.1337, 0.8442], ["O", "4e", 0.0166, 0.1403, 0.9273], ["O", "4e", 0.2761, 0.2299, 0.2954], ["O", "4e", 0.3013, 0.5098, 0.3117], ["Cl", "4e", 0.3033, 0.6267, 0.9119]], "relaxed_in": "r²SCAN", "starting_structure": "a measured one from the Crystallography Open Database"}, "ground_state": {"method": "r²SCAN", "program": "dft", "energy_above_hull_meV_per_atom": 0, "magnetic_order": "none"}, "notes_on_the_results": {"notes": ["The zone's boundary is listed only where a wave doubles the cell. The softest mode there has 47% of its kinetic energy on Ca, 28% on O and 19% on Cl, and moves the atoms mostly along a."]}, "run_times": {"this_property": ["r²SCAN single point (28 atoms, 32 k-points): 22 s on 4 vCPUs (AMD EPYC).", "r²SCAN single point, 190 runs: from 10 s (28 atoms, 32 k-points) to 31 s (56 atoms, 16 k-points) on 16 vCPUs (AMD EPYC), summing to 59 min.", "r²SCAN DFPT permittivity and Born charges with their ground state (28 atoms, 24 k-points, further k-points of its own for the field's response): 19 s on 16 vCPUs (AMD EPYC).", "phonopy, phonon spectrum and thermal properties from given force constants (28 atoms): 9 s on 4 vCPUs (AMD EPYC).", "phonopy, phonon density of states from given force constants (28 atoms): 5 s on 4 vCPUs (AMD EPYC).", "phonopy, phonon dispersion from given force constants (28 atoms): 3 s on 4 vCPUs (AMD EPYC).", "Together these used 16 vCPU-hours."]}}